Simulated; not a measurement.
{"material": "amorphous La₀.₆Si₀.₄O₁.₀₃N₀.₄₄ on GaN", "family": "amorphous insulators on GaN and silicon carbide", "design": {"channel": "GaN", "host": "La", "guest": "Si", "share": 0.4, "nitrogen": 0.3}, "what": "one cell of amorphous La₀.₆Si₀.₄O₁.₀₃N₀.₄₄", "formula": "La24N18O41Si16", "method": "Quenched from the melt with the learned potential PET-MAD, which also gave the vibrations, and relaxed with its cell in r²SCAN (our DFT code). The gap with vibrations is from one snapshot, so its difference from the gap at rest is noisy. A gap is at Γ. It passes over one filled level for every 20 anions, and up to as many empty ones that are spread over fewer than ten atoms. The optical permittivity is from r²SCAN in VASP.", "check_against_measurements": {"summary": "Barriers for holes were compared with 18 photoemission values from three groups, mostly of simple oxides on GaN. A change of insulator within one group's values was 0.63 eV off, against 1.03 eV for predicting no change, but among the metal oxides alone it was hardly better than predicting no change. Barriers for electrons failed the same check (1.6 eV off, no better than no change), and oxynitrides, the interface's own dipole and the other properties are unchecked.", "properties": {"barrier for holes": {"bar": "missed, with an error in a change of 0.63 eV, where 0.5 was allowed and predicting no change gives 1.03", "least_change_taken_as_resolved": "0.65 eV"}}, "failed": {"barrier for electrons": "an error in a change of 1.63 eV, against a bar of 0.50 and 1.60 for predicting no change"}}, "known_limit": "Against 12 measured cases on GaN and SiC, ten of this method's conduction edges were within about 0.8 eV, as often high as low. MgO's was about 3 eV too low, and that of an oxide of Al and Ti 1.5 eV too high. So a change in the barrier for electrons between insulators was no better than predicting none.", "caveats": ["By our own rule, a cell is partly crystallised if its cations' strongest Bragg peak is over half a perfect crystal's. Glassy ones have 0.15 to 0.4 of it, and some lie between.", "The hybrid's gaps of these glasses can miss those of real films by about 2 eV either way. Silica's is 9.9 eV against a measured 8.9 (Afanas'ev and Stesmans, 2000), and MgO's barriers on GaN are 2.3 eV for holes and 0.1 for electrons, against a measured 1.2 and 2.8 (Supardan and colleagues, 2019)."], "quench_ps": 13.8, "partly_crystallised": false, "density_g_cm3": 4.94, "optical_permittivity_zz": 3.933, "gap_ev": {"r2scan": 2.98, "hse06": 3.845, "dielectric_dependent_pbe0": 4.616, "dielectric_dependent_pbe0_with_vibrations": 4.366}, "cations": {"La": {"anions_around": 6.5, "median_bond_angstrom": 2.515}, "Si": {"anions_around": 4.0, "median_bond_angstrom": 1.683}}, "largest_force_left_ev_angstrom": 0.031, "structure_from_learned_potential": {"lattice_angstrom": [[11.59, 0.0, 0.0], [0.0, 11.59, 0.0], [0.0, 0.0, 11.59]], "sites_fractional": [["O", 0.4083, 0.9197, 0.0327], ["Si", 0.9434, 0.1523, 0.4832], ["N", 0.9242, 0.2027, 0.8287], ["O", 0.4457, 0.4034, 0.1867], ["La", 0.2942, 0.062, 0.9374], ["Si", 0.987, 0.6842, 0.6568], ["N", 0.4313, 0.9176, 0.5764], ["La", 0.6231, 0.4533, 0.7089], ["O", 0.3315, 0.9182, 0.7949], ["O", 0.1897, 0.4218, 0.557], ["La", 0.0078, 0.4029, 0.3051], ["O", 0.1534, 0.1255, 0.7729], ["Si", 0.4881, 0.2116, 0.7064], ["O", 0.6336, 0.0758, 0.9941], ["N", 0.9644, 0.7469, 0.7847], ["La", 0.0454, 0.6011, 0.9001], ["La", 0.722, 0.9614, 0.3479], ["La", 0.3267, 0.2356, 0.2351], ["N", 0.6553, 0.6537, 0.0721], ["La", 0.7626, 0.821, 0.6937], ["O", 0.0501, 0.5565, 0.6815], ["O", 0.4506, 0.2884, 0.3935], ["Si", 0.576, 0.6848, 0.1904], ["La", 0.6157, 0.8599, 0.982], ["N", 0.5475, 0.8431, 0.7717], ["O", 0.5866, 0.6028, 0.3065], ["O", 0.899, 0.0414, 0.4071], ["O", 0.241, 0.4512, 0.9251], ["N", 0.4704, 0.6341, 0.9073], ["Si", 0.0411, 0.6362, 0.1628], ["Si", 0.3318, 0.9634, 0.4809], ["N", 0.7048, 0.4548, 0.5062], ["La", 0.3028, 0.5188, 0.7314], ["N", 0.6728, 0.6573, 0.8164], ["N", 0.8214, 0.2333, 0.5188], ["N", 0.4357, 0.3284, 0.7748], ["O", 0.1825, 0.6674, 0.1503], ["O", 0.8805, 0.9758, 0.1543], ["O", 0.4145, 0.1841, 0.5856], ["Si", 0.5299, 0.6941, 0.7791], ["La", 0.3052, 0.7477, 0.9829], ["La", 0.196, 0.1993, 0.5636], ["La", 0.3235, 0.5436, 0.2482], ["N", 0.0541, 0.2124, 0.4075], ["O", 0.578, 0.0603, 0.2123], ["N", 0.6127, 0.1233, 0.452], ["Si", 0.5832, 0.1478, 0.1022], ["O", 0.2062, 0.9859, 0.5395], ["La", 0.6178, 0.3805, 0.322], ["Si", 0.9307, 0.3388, 0.7821], ["N", 0.4764, 0.6198, 0.6624], ["O", 0.9566, 0.2704, 0.144], ["O", 0.9757, 0.9844, 0.7887], ["O", 0.6878, 0.7973, 0.4663], ["O", 0.7453, 0.0345, 0.6311], ["O", 0.6082, 0.8216, 0.225], ["O", 0.0025, 0.1178, 0.6111], ["La", 0.4867, 0.7241, 0.4889], ["La", 0.01, 0.097, 0.2247], ["O", 0.4801, 0.0767, 0.7679], ["O", 0.3238, 0.8558, 0.3852], ["O", 0.768, 0.9159, 0.8784], ["La", 0.7988, 0.4057, 0.0684], ["O", 0.8024, 0.449, 0.2606], ["O", 0.2153, 0.6826, 0.8176], ["Si", 0.4726, 0.1623, 0.4546], ["O", 0.8718, 0.6806, 0.58], ["La", 0.4512, 0.3864, 0.9771], ["Si", 0.6984, 0.1541, 0.5667], ["O", 0.0466, 0.3418, 0.6985], ["Si", 0.0131, 0.1126, 0.7551], ["O", 0.1892, 0.1509, 0.0986], ["O", 0.4344, 0.7039, 0.1675], ["O", 0.1967, 0.3809, 0.2133], ["Si", 0.823, 0.381, 0.5476], ["N", 0.9484, 0.444, 0.503], ["La", 0.8009, 0.6186, 0.4017], ["N", 0.6305, 0.2313, 0.6743], ["Si", 0.4496, 0.9386, 0.7191], ["O", 0.8285, 0.3883, 0.6977], ["O", 0.1583, 0.9094, 0.9532], ["O", 0.3066, 0.6267, 0.4223], ["O", 0.6553, 0.2644, 0.1324], ["N", 0.639, 0.4469, 0.9354], ["La", 0.1467, 0.8781, 0.7311], ["La", 0.1101, 0.3307, 0.0225], ["Si", 0.6186, 0.5931, 0.9421], ["La", 0.734, 0.1102, 0.8246], ["O", 0.4467, 0.1825, 0.0686], ["La", 0.1506, 0.7429, 0.4001], ["O", 0.0884, 0.7495, 0.5825], ["O", 0.9813, 0.7173, 0.0633], ["N", 0.3695, 0.0767, 0.3905], ["O", 0.9433, 0.4209, 0.8944], ["Si", 0.058, 0.4423, 0.5962], ["La", 0.4295, 0.9252, 0.2259], ["O", 0.019, 0.5064, 0.1027], ["La", 0.9498, 0.8946, 0.978], ["N", 0.0038, 0.635, 0.3028]]}, "structure_after_r2scan": {"lattice_angstrom": [[11.62, 0.085, -0.166], [0.085, 11.799, 0.081], [-0.166, 0.081, 11.505]], "sites_fractional": [["O", 0.411, 0.9131, 0.0281], ["Si", 0.933, 0.1562, 0.4795], ["N", 0.9198, 0.2009, 0.823], ["O", 0.4562, 0.398, 0.1859], ["La", 0.2975, 0.0583, 0.9306], ["Si", 0.993, 0.6847, 0.6473], ["N", 0.4399, 0.9259, 0.5637], ["La", 0.6208, 0.4516, 0.7142], ["O", 0.3302, 0.9318, 0.7751], ["O", 0.182, 0.4146, 0.5487], ["La", 0.0136, 0.4013, 0.3087], ["O", 0.1482, 0.1238, 0.7724], ["Si", 0.4915, 0.2116, 0.7119], ["O", 0.6456, 0.0705, 0.9956], ["N", 0.9673, 0.7423, 0.7766], ["La", 0.0476, 0.5941, 0.8939], ["La", 0.701, 0.9669, 0.3934], ["La", 0.3369, 0.2336, 0.2244], ["N", 0.6489, 0.6617, 0.0815], ["La", 0.7611, 0.8, 0.6979], ["O", 0.0608, 0.5588, 0.6717], ["O", 0.4315, 0.3047, 0.3985], ["Si", 0.5701, 0.6879, 0.2], ["La", 0.6153, 0.857, 0.9811], ["N", 0.5425, 0.8397, 0.7681], ["O", 0.5807, 0.6018, 0.3141], ["O", 0.8845, 0.0502, 0.4018], ["O", 0.2339, 0.4586, 0.9185], ["N", 0.4675, 0.6378, 0.9112], ["Si", 0.047, 0.6282, 0.1638], ["Si", 0.3294, 0.9722, 0.4751], ["N", 0.6981, 0.4557, 0.5088], ["La", 0.3003, 0.5264, 0.7283], ["N", 0.6691, 0.6574, 0.8264], ["N", 0.8151, 0.2402, 0.5174], ["N", 0.4413, 0.3265, 0.7806], ["O", 0.1893, 0.6541, 0.1685], ["O", 0.9214, 0.9758, 0.1344], ["O", 0.4099, 0.1898, 0.5918], ["Si", 0.526, 0.6942, 0.7825], ["La", 0.3015, 0.7424, 0.9914], ["La", 0.1885, 0.1979, 0.5644], ["La", 0.3389, 0.5325, 0.2653], ["N", 0.0445, 0.2141, 0.4084], ["O", 0.5793, 0.057, 0.2143], ["N", 0.6016, 0.155, 0.448], ["Si", 0.5905, 0.1413, 0.1009], ["O", 0.2087, 0.9914, 0.5409], ["La", 0.6237, 0.3611, 0.3311], ["Si", 0.9298, 0.3363, 0.7829], ["N", 0.4758, 0.6181, 0.6657], ["O", 0.9636, 0.2738, 0.1442], ["O", 0.9698, 0.9855, 0.7844], ["O", 0.6824, 0.7951, 0.4893], ["O", 0.7345, 0.0375, 0.6085], ["O", 0.6015, 0.8193, 0.2443], ["O", 0.9962, 0.1175, 0.6076], ["La", 0.4857, 0.7268, 0.4936], ["La", 0.0187, 0.1005, 0.2246], ["O", 0.4905, 0.0743, 0.7656], ["O", 0.313, 0.8702, 0.3766], ["O", 0.7689, 0.9043, 0.8767], ["La", 0.7999, 0.3964, 0.0725], ["O", 0.801, 0.4416, 0.2646], ["O", 0.2177, 0.6865, 0.8139], ["Si", 0.4586, 0.1793, 0.4577], ["O", 0.8753, 0.6756, 0.5725], ["La", 0.4534, 0.3861, 0.9785], ["Si", 0.6927, 0.1676, 0.5652], ["O", 0.0453, 0.3458, 0.7017], ["Si", 0.0085, 0.1119, 0.7524], ["O", 0.1962, 0.1524, 0.0907], ["O", 0.4287, 0.7032, 0.1734], ["O", 0.2054, 0.3789, 0.2155], ["Si", 0.8193, 0.3839, 0.5492], ["N", 0.9417, 0.4446, 0.5027], ["La", 0.7973, 0.6107, 0.3965], ["N", 0.6332, 0.2324, 0.6816], ["Si", 0.4527, 0.9422, 0.7099], ["O", 0.8269, 0.3915, 0.6988], ["O", 0.1686, 0.9051, 0.9452], ["O", 0.3093, 0.6322, 0.431], ["O", 0.6626, 0.2542, 0.1347], ["N", 0.6367, 0.4525, 0.9465], ["La", 0.1461, 0.8787, 0.726], ["La", 0.1141, 0.3323, 0.0235], ["Si", 0.6144, 0.5957, 0.9529], ["La", 0.7399, 0.0928, 0.8196], ["O", 0.4553, 0.1784, 0.0588], ["La", 0.1511, 0.7409, 0.3891], ["O", 0.0879, 0.7542, 0.5736], ["O", 0.0024, 0.7114, 0.0551], ["N", 0.3627, 0.0893, 0.39], ["O", 0.9431, 0.415, 0.8966], ["Si", 0.0552, 0.4414, 0.5944], ["La", 0.43, 0.9276, 0.2232], ["O", 0.0209, 0.5033, 0.1035], ["La", 0.9607, 0.8873, 0.9711], ["N", 0.9992, 0.6332, 0.3005]]}, "run_times": ["r²SCAN and HSE06 on the channel's crystal in our DFT code (4 atoms): 11 s on 16 vCPUs (Intel Xeon).", "melt, quench and vibrations of the glass with PET-MAD, 6 runs (99 atoms): 1,996 to 2,167 s each on 4 vCPUs (AMD EPYC).", "r²SCAN relaxation of the glass in our DFT code, 6 runs (99 atoms): 148 to 774 s each on 16 vCPUs (AMD EPYC, Intel Xeon).", "levels of the glass in our DFT code, once with HSE06 and twice with dielectric-dependent PBE0, 6 runs (99 atoms): 191 to 621 s each on 16 vCPUs (AMD EPYC, Intel Xeon).", "melt and quench of the insulator on the channel with PET-MAD, 10 runs (287 atoms): 774 to 1,277 s each on 16 vCPUs (Intel Xeon).", "r²SCAN relaxation of the stack in our DFT code, 10 runs (377 atoms): 603 to 2,594 s each on 16 vCPUs (AMD EPYC, Intel Xeon)."]}